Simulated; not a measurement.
{"formula": "BaAuAl", "space_group": "P2_13", "property": "orbital make-up of the electronic states", "method": {"name": "r²SCAN, with Löwdin's projections of the states", "program": "our DFT code", "known_error": "In our tests on 61 crystals, our DFT code and VASP agreed within 0.05 eV on a centre and 1 point on a share nine times in ten, but another choice of orbitals often changes a share by 10 to 60% of itself, and typically moves a centre by 0.1 eV, or by 0.3 for an early metal's d and 0.7 for a metal's p."}, "notes": ["Our DFT code projects the states on free atoms' orbitals, made orthogonal by Löwdin's method, and our own script averages over energy, so counts and shares are approximate.", "A shell's centre is the mean energy of the middle 80% of its filled states, over all its element's atoms, and its marks are the means around their 10% and 90% points. Its count includes its share of the bonds, so a formally empty shell has one too.", "Energies are from the Fermi level, and states are counted down to −12 eV, or −17 for Ba 5p and Al 3p. A shell may have gaps between its marks, so its centre is a mean and needn't be a level. Weight in a distant band can pull a mark far out, and the centre too.", "Densities of states are of both spins, and are converged to about 5%, except beside narrow peaks and in dips. Those at the Fermi level are averaged over about 0.1 eV, so beside a steep edge they take in its tail.", "The rest of the states lies in shells that aren't named, such as most elements' outer s, or in no orbital, as between the atoms. Most metals' empty p shells aren't projected on, so their neighbours' counts and shares take in part of that weight.", "The empty d shell of Ba is projected on for the shares, and not for the counts.", "The d shell of Ba is wide enough to take in part of the neighbours' states, so its weight at the Fermi level can be too high.", "These states are calculated without spin–orbit coupling, which would split Au 5d and Ba 5p."], "values": {"filled_shells": {"Ba 5p": {"electrons_per_atom": 6.0, "centre_eV": -14.02, "lower_mark_eV": -14.2, "upper_mark_eV": -13.8}, "Au 5d": {"electrons_per_atom": 9.7, "centre_eV": -5.12, "lower_mark_eV": -5.8, "upper_mark_eV": -4.5}, "Al 3p": {"electrons_per_atom": 2.8, "centre_eV": -2.12, "lower_mark_eV": -6.2, "upper_mark_eV": -0.3}}, "states_at_the_fermi_level_per_eV_per_atom": 0.22, "mean_states_per_eV_per_atom_in_ranges_from_the_fermi_level": {"−1.5 to 0 eV": 0.53, "−0.3 to 0 eV": 0.47, "0 to 0.3 eV": 0.17, "0 to 1.5 eV": 0.59}, "shares_at_the_fermi_level_percent": {"Ba 5d": 44, "Al 3p": 39, "Au 5d": 4, "the rest": 13}, "states_at_the_fermi_level_per_eV_per_atom_of_its_element": {"Ba 5d": 0.29, "Au 5d": 0.028, "Al 3p": 0.26}}, "structure": {"cell": {"a": 7.006}, "sites": [["Ba", "4a", 0.1068, 0.1068, 0.1068], ["Au", "4a", 0.837, 0.837, 0.837], ["Al", "4a", 0.4046, 0.4046, 0.4046]], "relaxed_in": "r²SCAN", "starting_structure": "a calculated one from the Open Quantum Materials Database"}, "ground_state": {"method": "r²SCAN", "program": "our DFT code", "energy_above_hull_meV_per_atom": 0, "magnetic_order": "none"}, "notes_on_the_results": {"notes": ["Within 1.5 eV of the Fermi level the density of states, per eV and atom and averaged over about 0.1 eV, is highest (0.96) at +0.60 eV. Within 1.5 eV of the Fermi level it is lowest (0.17) at +0.15 eV."]}, "run_times": {"this_property": ["Our DFT code, r²SCAN single point with density of states, 2 runs (12 atoms, 5×5×5 k-mesh, 10×10×10 k-mesh for the density of states): 30 to 34 s each on 16 vCPUs (AMD EPYC).", "Of these, the runs added for the analysis of the shells (methods run: r²SCAN) used 8.0 vCPU-minutes.", "Of these, the runs added for the analysis of the Fermi level (methods run: r²SCAN) used 9.1 vCPU-minutes.", "A calculation may also rest on runs that weren't added for it."]}}